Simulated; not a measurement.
{"material": "amorphous Ti₃₇Zr₃₇Hf₂₆ oxide", "family": "amorphous high-κ oxides", "design": {"base": "Hf", "second": "Zr", "second_percent": 37, "third": "Ti", "third_percent": 37, "fourth": null, "fourth_percent": 0, "nitrogen": 0}, "nominal_atomic_percent": {"Hf": 8.67, "O": 66.67, "Ti": 12.33, "Zr": 12.33}, "method": "One cell of this glass, which learned potentials quenched from the melt and DFT then relaxed. One cell's values scatter about the glass's. Springs kept the hot anions from pairing. So fast a quench leaves more disorder than a real glass has, and the composition may really crystallise or unmix. VASP then calculated the cells in r²SCAN+rVV10 at one k-point, without spin. A cell counts as relaxed if no force is over 0.15 eV/Å. A learned potential proposes how the ions follow a strain or a field, and directions in which it slides are pinned. That can leave one cell's modulus a fifth too high. The moduli are Voigt's averages, an upper bound. Neighbours are counted within 1.32 times the cation's usual distance to its three nearest anions, and their means are over the cations. The mean bond length averages each kind of bond's median. The formation energy is from the elements' crystals and molecules, whose runs had their own cutoff and k-meshes, with no correction. The electrons' responses are plain r²SCAN's. The spectrum is of independent electrons on a finer mesh, with the empty bands raised by HSE06's shift. Tauc's line is fitted where α is 30,000 to 200,000 per cm, and no gap is given where it ends well below the cells' lowest transitions. The index is at 633 nm, from ε∞ in a finite field, with that spectrum's dispersion.", "check_against_measurements": {"summary": "Against measurements on dense films and bulk glasses of oxides and oxynitrides, this method's mean error, and its root-mean-square error in a change, were: density 1% low and 5% (45 cases); Young's modulus 18% low and 21% (29 cases); index 1% high and 3% (34 cases); dielectric constant κ 3% low and 37% (76 cases); Tauc gap 13% low and 23% (31 cases, and 1 with no value). Over amorphous materials of all sorts, they were 1% high and 2% for 50 bond lengths, and 1% high and 13% for 53 coordination numbers. No formation energy or thermal conductivity was compared.", "properties": {"density": {"bar": "met", "least_change_taken_as_resolved": "12%"}, "Young's modulus": {"bar": "missed, with an error in a change of 21% (23% among films), against a bar of 11% and 64% for predicting no change", "least_change_taken_as_resolved": "26%"}, "refractive index": {"bar": "missed, with an error in a change of 4.1% among films, against a bar of 3.5% and 19% for predicting no change", "least_change_taken_as_resolved": "7%"}, "dielectric constant κ": {"bar": "missed, with an error in a change of 37% (45% among films), against a bar of 15% and 90% for predicting no change", "least_change_taken_as_resolved": "57%"}, "Tauc gap": {"bar": "missed, with an error in a change of 23%, against a bar of 9% and 39% for predicting no change", "least_change_taken_as_resolved": "26%"}, "mean bond length": {"bar": "missed, with an error in a change of 2.7% among films, against a bar of 2% and 22% for predicting no change", "least_change_taken_as_resolved": "4%"}, "mean coordination number": {"bar": "missed, with an error in a change of 13% (15% among films), against a bar of 10% and 69% for predicting no change", "least_change_taken_as_resolved": "17%"}}}, "known_limit": "In the comparison with measurements, five of nine films with much La or Zr had a calculated κ of 1.6 to 1.8 times the measured one, though two of LaLuO₃ had a third too little. So a rise in κ that comes from adding either may not be real.", "atoms_in_the_cell": {"Hf": 9, "O": 66, "Ti": 12, "Zr": 12}, "density_g_per_cm3": 5.809, "youngs_modulus_gpa": 116.202, "mean_coordination": 5.97, "mean_bond_length_angstrom": 2.046, "formation_energy_ev_per_atom": -3.534, "bulk_modulus_gpa": 99.433, "shear_modulus_gpa": 44.514, "failures": [], "structure_from_the_learned_potential": {"cubic_cell_side_angstrom": 10.719, "positions_angstrom": {"Hf": [[5.905, 3.338, 7.406], [5.157, 1.934, 4.122], [8.77, 1.294, 3.388], [7.831, 0.931, 6.432], [6.857, 10.613, 9.208], [1.134, 4.97, 7.362], [4.761, 2.398, 0.222], [5.153, 8.155, 0.616], [2.051, 2.693, 1.729]], "O": [[0.728, 2.496, 8.53], [2.623, 3.387, 6.913], [5.255, 0.643, 10.286], [6.088, 8.444, 4.784], [8.505, 9.799, 4.87], [0.555, 3.267, 0.571], [2.793, 1.992, 10.5], [2.753, 0.885, 8.255], [1.519, 6.658, 3.249], [1.558, 1.459, 5.521], [4.793, 2.001, 6.123], [4.052, 0.237, 4.446], [4.418, 6.397, 1.339], [8.008, 10.514, 2.221], [5.479, 9.532, 2.118], [8.965, 8.57, 0.409], [9.722, 8.103, 8.076], [4.553, 3.188, 8.982], [0.627, 8.816, 1.573], [2.146, 5.126, 5.272], [5.073, 4.807, 6.223], [4.222, 6.999, 9.607], [0.238, 8.223, 4.896], [6.105, 8.787, 9.746], [7.022, 4.568, 8.579], [6.487, 7.312, 7.64], [7.471, 3.233, 6.006], [7.857, 5.12, 1.576], [2.406, 9.278, 6.091], [0.105, 3.529, 6.153], [8.001, 5.94, 6.245], [7.006, 5.693, 4.067], [0.391, 0.32, 10.397], [7.619, 10.05, 7.466], [9.5, 1.755, 1.529], [8.868, 3.586, 10.515], [1.872, 6.562, 0.419], [10.163, 6.023, 1.749], [10.096, 5.302, 8.15], [3.084, 3.052, 3.919], [4.302, 6.263, 4.165], [9.559, 1.345, 5.311], [6.741, 7.385, 1.791], [9.883, 5.411, 4.433], [8.905, 7.838, 3.0], [8.532, 3.332, 3.437], [5.947, 4.028, 0.565], [9.227, 1.678, 7.861], [8.501, 0.452, 10.204], [4.611, 1.599, 2.141], [10.431, 10.692, 3.242], [2.147, 0.636, 1.722], [2.912, 8.652, 3.375], [1.958, 9.103, 9.072], [4.778, 9.822, 7.647], [6.938, 1.089, 4.404], [5.337, 3.88, 3.59], [1.471, 6.896, 6.914], [2.28, 4.736, 9.101], [3.363, 4.062, 1.01], [6.643, 1.594, 8.033], [0.599, 3.212, 3.169], [0.068, 10.442, 6.762], [4.157, 7.34, 6.579], [8.027, 6.396, 10.135], [3.292, 9.112, 0.769]], "Ti": [[1.428, 3.147, 4.845], [7.437, 4.644, 10.331], [8.227, 4.594, 4.945], [3.179, 5.608, 10.547], [10.409, 6.847, 3.579], [3.91, 4.624, 4.821], [8.626, 7.011, 1.202], [10.266, 9.983, 4.931], [4.91, 8.024, 8.153], [2.726, 2.806, 8.582], [2.0, 7.814, 1.811], [0.092, 1.713, 6.876]], "Zr": [[9.923, 1.963, 9.879], [9.719, 3.931, 1.813], [3.679, 10.346, 2.583], [0.81, 8.704, 7.567], [2.552, 7.455, 5.083], [5.906, 5.35, 2.323], [8.57, 6.559, 8.111], [7.186, 8.978, 3.269], [6.036, 6.727, 5.7], [9.799, 10.219, 1.152], [2.355, 10.647, 10.238], [3.549, 0.186, 6.511]]}}, "structure_relaxed_by_dft": {"cubic_cell_side_angstrom": 10.738, "positions_angstrom": {"Hf": [[5.896, 3.347, 7.435], [5.153, 1.938, 4.134], [8.784, 1.297, 3.396], [7.832, 0.963, 6.438], [6.887, 10.642, 9.216], [1.139, 4.981, 7.377], [4.771, 2.408, 0.234], [5.163, 8.168, 0.612], [2.058, 2.685, 1.736]], "O": [[0.728, 2.492, 8.546], [2.623, 3.371, 6.946], [5.316, 0.678, 10.306], [6.137, 8.448, 4.799], [8.531, 9.858, 4.828], [0.557, 3.255, 0.577], [2.813, 1.983, 10.536], [2.76, 0.887, 8.289], [1.528, 6.668, 3.269], [1.568, 1.449, 5.535], [4.817, 1.987, 6.142], [4.043, 0.246, 4.452], [4.429, 6.408, 1.336], [8.035, 10.533, 2.218], [5.488, 9.545, 2.121], [9.0, 8.576, 0.414], [9.725, 8.118, 8.062], [4.554, 3.197, 9.009], [0.635, 8.824, 1.601], [2.167, 5.111, 5.282], [5.079, 4.805, 6.22], [4.237, 7.011, 9.628], [0.225, 8.258, 4.892], [6.094, 8.83, 9.755], [7.022, 4.581, 8.601], [6.5, 7.329, 7.657], [7.467, 3.235, 6.026], [7.876, 5.128, 1.585], [2.411, 9.287, 6.098], [0.132, 3.533, 6.168], [7.996, 5.933, 6.269], [7.02, 5.684, 4.085], [0.39, 0.334, 10.436], [7.627, 10.084, 7.459], [9.494, 1.779, 1.532], [8.891, 3.606, 10.525], [1.884, 6.584, 0.421], [10.189, 6.036, 1.759], [10.118, 5.313, 8.155], [3.101, 3.039, 3.939], [4.323, 6.269, 4.164], [9.576, 1.367, 5.324], [6.752, 7.402, 1.78], [9.9, 5.441, 4.473], [8.904, 7.827, 3.011], [8.568, 3.345, 3.459], [5.963, 4.028, 0.582], [9.248, 1.681, 7.872], [8.536, 0.451, 10.212], [4.592, 1.604, 2.146], [10.454, 0.001, 3.234], [2.13, 0.631, 1.742], [2.929, 8.664, 3.384], [1.924, 9.12, 9.085], [4.764, 9.834, 7.651], [6.948, 1.111, 4.4], [5.345, 3.879, 3.576], [1.464, 6.902, 6.897], [2.274, 4.751, 9.112], [3.353, 4.074, 1.004], [6.661, 1.61, 8.055], [0.615, 3.224, 3.175], [0.074, 10.467, 6.76], [4.173, 7.355, 6.578], [8.057, 6.394, 10.155], [3.303, 9.137, 0.765]], "Ti": [[1.439, 3.137, 4.856], [7.449, 4.648, 10.353], [8.24, 4.596, 4.969], [3.186, 5.618, 10.566], [10.423, 6.86, 3.592], [3.916, 4.632, 4.815], [8.652, 7.016, 1.209], [10.292, 10.017, 4.922], [4.925, 8.044, 8.169], [2.72, 2.805, 8.618], [2.006, 7.815, 1.83], [0.08, 1.714, 6.891]], "Zr": [[9.941, 1.97, 9.908], [9.735, 3.929, 1.816], [3.681, 10.367, 2.582], [0.795, 8.712, 7.56], [2.574, 7.464, 5.093], [5.92, 5.361, 2.33], [8.577, 6.565, 8.129], [7.191, 8.997, 3.26], [6.044, 6.726, 5.715], [9.823, 10.236, 1.154], [2.344, 10.657, 10.255], [3.531, 0.189, 6.515]]}}, "run_times": ["melt and quench on the learned potential PET-MAD-S 1.6 (with VASP's single points, to correct its pressure), 6 runs (96 to 102 atoms): 4,470 to 4,987 s each on 4 vCPUs (AMD EPYC).", "r²SCAN+rVV10 relaxation in VASP, 6 runs (96 to 102 atoms): 293 to 5,064 s each on 16 vCPUs (AMD EPYC, Intel Xeon).", "r²SCAN response to a field in VASP, 4 runs (96 to 102 atoms): 1,057 to 1,880 s each on 16 vCPUs (AMD EPYC, Intel Xeon).", "r²SCAN+rVV10 force constants in VASP, 4 runs (96 to 102 atoms): 308 to 1,170 s each on 16 vCPUs (AMD EPYC).", "r²SCAN+rVV10 elastic constants in VASP, with no result: 1,008 s on 16 vCPUs (Intel Xeon).", "HSE06 levels in VASP, 4 runs (96 to 102 atoms): 113 to 326 s each on 16 vCPUs (AMD EPYC, Intel Xeon).", "r²SCAN optical spectrum in VASP, 4 runs (96 to 102 atoms): 573 to 893 s each on 16 vCPUs (AMD EPYC).", "r²SCAN+rVV10 elastic constants in VASP, 5 runs (96 to 102 atoms): 492 to 1,555 s each on 16 vCPUs (AMD EPYC)."]}